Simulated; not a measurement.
{"formula": "Ba2AlMoO6", "space_group": "C2/m", "property": "band gap", "method": {"name": "HSE06, without phonons or spin–orbit coupling", "program": "dft", "known_error": "In our one test on a magnet of a 4d or 5d metal HSE06's gap was about 2 eV wider than the measured one, and in 44 magnetic insulators of 3d metals it missed by 0.7 eV on average."}, "notes": ["Whether the gap is direct is judged in the zone of the magnetic cell, which is twice as large as the crystal's primitive cell and folds its bands.", "An atomic sphere holds only a third to three quarters of a 4d or 5d ion's spin.", "The remaining notes are on the crystal's structure and ground state.", "The gap in r²SCAN+U may be too narrow, but a U on Mo or W can also open a gap in a crystal that is really a metal.", "r²SCAN+U can choose the wrong magnetic order, or give one to a crystal that really has none.", "A U can give moments to a compound with one d electron that really has none, as it does the metal SrVO₃, and VO₂, whose ions really pair.", "With a U, an order of the d orbitals can distort a crystal far more than it really does."], "caution": "Some of these results are doubtful; see the notes after them.", "structure": {"cell": {"a": 10, "b": 5.674, "c": 9.868, "beta": 107.46}, "sites": [["Ba", "4i", 0.1273, 0, 0.382], ["Ba", "4i", 0.2845, 0, 0.8501], ["Al", "4i", 0.3917, 0, 0.2116], ["Mo", "2a", 0, 0, 0], ["Mo", "2d", 0, 0.5, 0.5], ["O", "4i", 0.205, 0, 0.1128], ["O", "4i", 0.3715, 0, 0.6073], ["O", "8j", 0.0402, 0.2552, 0.8808], ["O", "8j", 0.1157, 0.2766, 0.6458]], "relaxed_in": "r²SCAN+U (U = 2.7 eV on Mo)", "starting_structure": "a calculated one from the Alexandria database"}, "values": {"band_gap_eV": 1.57, "gap_type": "indirect", "least_direct_gap_eV": 1.6, "sizes_of_the_largest_moments_within_atomic_spheres_μB": {"Mo": 0.54}}, "ground_state": {"method": "r²SCAN+U", "program": "dft", "energy_above_hull_meV_per_atom": 70, "band_gap_eV": 1.26, "magnetic_order": "antiferromagnetic"}, "notes_on_the_results": {"notes": ["HSE06 can hold up moments and open a false gap in a compound of a 4d or 5d metal that is really a metal, as many ruthenates and molybdates are.", "The remaining notes are on the crystal's structure and ground state.", "The crystal's relaxation began in space group R-3m with 20 atoms in the primitive cell, and didn't keep that symmetry."]}, "run_times": {"this_property": ["HSE06 single point with band energies, 2 runs (40 atoms, 18 k-points, bands at 7 k-points, spin-polarised): 77 to 84 s each on 32 vCPUs (AMD EPYC).", "PBEsol+U single point, 2 runs (40 atoms, 8 k-points, spin-polarised): 25 to 76 s each on 4 vCPUs.", "PBEsol+U search for the lowest filling of the orbitals (40 atoms, 8 k-points, spin-polarised, light settings): 2.5 min on 4 vCPUs (AMD EPYC).", "Together these used 1.7 vCPU-hours."]}}